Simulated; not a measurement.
{"formula": "Ag5VO4F2", "space_group": "Amm2", "property": "Bader charges", "method": {"name": "r²SCAN, with Bader's analysis of the density", "program": "our DFT code", "known_error": "In our tests on over 100 crystals, our DFT code's and VASP's mean charges of an element differed by 0.01 e in the median, and by about 0.3 e at most, in perchlorates, where our DFT code's match a calculation with all the electrons."}, "notes": ["A Bader charge is not an oxidation state: in a salt it's usually smaller, and in an alloy it also counts how the atoms share the space.", "Our own script averages the atoms' charges, and gives any maximum of the density on a bond between two like atoms of a non-metal or metalloid to those atoms.", "The remaining notes are on the crystal's structure and ground state.", "r²SCAN puts Cu's and Ag's filled d levels too high, so such a compound's gap is typically 0.8 to 1.5 eV too narrow, and can close."], "values": {"mean_charges_e": {"Ag": 0.71, "V": 2.23, "O": -1.06, "F": -0.75}, "mean_basin_volumes_Å3": {"Ag": 17.7, "V": 7.5, "O": 12.8, "F": 12.3}}, "structure": {"cell": {"a": 6.962, "b": 8.994, "c": 5.486}, "sites": [["Ag", "2a", 0, 0, 0], ["Ag", "8f", 0.2508, 0.1645, 0.3723], ["V", "2b", 0.5, 0, 0.8457], ["O", "4c", 0.3033, 0, 0.0364], ["O", "4e", 0.5, 0.1568, 0.6656], ["F", "4d", 0, 0.1875, 0.6635]], "relaxed_in": "r²SCAN", "starting_structure": "a calculated one from the Alexandria database"}, "ground_state": {"method": "r²SCAN", "program": "our DFT code", "energy_above_hull_meV_per_atom": 24, "magnetic_order": "none"}, "run_times": {"this_property": ["Our DFT code, r²SCAN single point with Bader charges (12 atoms, 240 k-points): 27 s on 4 vCPUs (AMD EPYC)."]}}